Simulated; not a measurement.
{"formula": "BaGa2SiS6", "space_group": "P1", "property": "Seebeck coefficient against doping and temperature", "of": {"carriers": "holes"}, "method": {"name": "Boltzmann equation at a constant relaxation time, on r²SCAN's bands with spin–orbit coupling", "program": "The DFT code and BoltzTraP2 26.3.1", "known_error": "In our only tests with gaps over 1 eV in r²SCAN, on three oxides and TiCoSb, whose gaps reach 2.2 eV, it fell short of all 14 measured coefficients, typically by a third."}, "notes": ["BoltzTraP2 interpolated the bands from 527 k-points that symmetry leaves distinct, and misses further points near the edges by about 1 meV.", "Each mass is that of one parabolic band with as many holes and the same conductivity or Seebeck coefficient.", "The values without an axis are for grains of all orientations side by side. In so low a symmetry the axes are the conductivity's principal ones, which are found anew at each doping and temperature.", "While one sign of carrier conducts, the coefficient depends on how the relaxation time changes with energy, and not on its length. The second set of values has scattering in proportion to the density of states, which in doped crystals missed measurements by more, nearly always falling short, and sometimes had the wrong sign.", "Doping only moves the Fermi level in the static crystal's bands, which is crude at 10²¹ per cm³. Phonon drag and polarons are left out, and whether the crystal can be so doped or so heated isn't calculated.", "The remaining notes are on the crystal's structure and ground state.", "The gap in r²SCAN is typically 20 to 30% too narrow, by our tests."], "caution": "Some of these results are doubtful; see the notes after them.", "values": {"net_doping_per_cm3": [1e+18, 1e+19, 1e+20, 1e+21], "seebeck_coefficient_microvolt_per_K": {"300 K": [701, 503, 308, 126], "600 K": [768, 570, 372, 175], "900 K": [801, 602, 404, 206]}, "seebeck_coefficient_with_scattering_by_density_of_states_microvolt_per_K": {"300 K": [604, 406, 220, 82], "600 K": [719, 521, 325, 143], "900 K": [770, 572, 374, 182]}, "seebeck_coefficient_by_axis_microvolt_per_K": {"best conducting": {"300 K": [708, 510, 314, 127], "600 K": [765, 566, 368, 168], "900 K": [790, 592, 393, 192]}, "second": {"300 K": [673, 476, 282, 135], "600 K": [783, 585, 387, 193], "900 K": [821, 623, 424, 228]}, "third": {"300 K": [704, 506, 312, 112], "600 K": [765, 566, 369, 180], "900 K": [816, 618, 420, 227]}}, "conductivity_over_relaxation_time_1e18_per_ohm_m_s": {"300 K": [0.014, 0.14, 1.3, 11], "600 K": [0.0095, 0.095, 0.93, 8.4], "900 K": [0.0072, 0.072, 0.71, 6.5]}, "conductivity_over_relaxation_time_by_axis_1e18_per_ohm_m_s": {"best conducting": {"300 K": [0.026, 0.26, 2.6, 23], "600 K": [0.018, 0.18, 1.8, 16], "900 K": [0.014, 0.14, 1.3, 12]}, "second": {"300 K": [0.0079, 0.078, 0.74, 5.8], "600 K": [0.0052, 0.052, 0.51, 4.7], "900 K": [0.0043, 0.043, 0.43, 4.0]}, "third": {"300 K": [0.0069, 0.069, 0.68, 5.4], "600 K": [0.0048, 0.048, 0.47, 4.1], "900 K": [0.0038, 0.037, 0.37, 3.4]}}, "fermi_level_below_the_valence_band_top_eV": {"300 K": [-0.14, -0.08, -0.02, 0.06], "600 K": [-0.35, -0.23, -0.11, 0.02], "900 K": [-0.58, -0.4, -0.22, -0.03]}, "conductivity_mass_in_electron_masses": {"300 K": [2.1, 2.1, 2.1, 2.5], "600 K": [3.0, 3.0, 3.0, 3.4], "900 K": [3.9, 3.9, 4.0, 4.3]}, "seebeck_mass_in_electron_masses": {"300 K": [5.0, 5.0, 5.0, 4.8], "600 K": [4.2, 4.2, 4.2, 3.8], "900 K": [3.6, 3.6, 3.6, 3.4]}, "highest_power_factor_over_relaxation_time_1e10_W_per_m_K2_s": {"300 K": 20, "600 K": 26, "900 K": 28}, "doping_at_that_power_factor_per_cm3": {"300 K": 6e+20, "600 K": 8e+20, "900 K": 1e+21}, "seebeck_coefficient_at_that_power_factor_microvolt_per_K": {"300 K": 170, "600 K": 191, "900 K": 206}, "gap_of_these_bands_eV": 3.24}, "structure": {"cell": {"a": 6.167, "b": 6.251, "c": 6.412, "alpha": 99.25, "beta": 104.03, "gamma": 98.06}, "sites": [["Ba", "1a", 0, 0, 0], ["Ga", "1a", 0.5269, 0.3882, 0.8246], ["Ga", "1a", 0.7881, 0.527, 0.418], ["Si", "1a", 0.3709, 0.8157, 0.5566], ["S", "1a", 0.1132, 0.5954, 0.2998], ["S", "1a", 0.2443, 0.1177, 0.5805], ["S", "1a", 0.4237, 0.7284, 0.8695], ["S", "1a", 0.5669, 0.2587, 0.1388], ["S", "1a", 0.6794, 0.8636, 0.4655], ["S", "1a", 0.8668, 0.4395, 0.7527]], "relaxed_in": "r²SCAN", "starting_structure": "a calculated one from the Materials Project"}, "ground_state": {"method": "r²SCAN", "program": "dft", "energy_above_hull_meV_per_atom": 0, "magnetic_order": "none"}, "notes_on_the_results": {"notes": ["The bands have a gap of 3.24 eV, against a gap of 3.24 eV without spin–orbit coupling.", "Within 0.3 eV of their top, the valence bands have maxima at a point near k = (0.27, 0.28, 0.23) (2 valleys), at a point near k = (0.37, 0.05, −0.33) (2 valleys, 0.03 eV lower), at the zone-boundary point k = (0, 0.5, 0) (one valley, 0.17 eV lower), at a point near k = (0.37, 0.08, 0.13) (2 valleys, 0.19 eV lower) and further off at other points. Here k is in the reciprocal axes of the conventional cell. Valleys with a barrier of under 15 meV between them count as one.", "The highest power factor is sought among the dopings of 10¹⁷ to 10²¹ per cm³ that give the coefficient the carriers' own sign, and leave the Fermi level within 0.5 eV of the gap. At 900 K it is still rising at one of those limits."]}, "run_times": {"this_property": ["r²SCAN+SOC single point with band energies, 3 runs (10 atoms, 48 k-points): from 31 s (bands at 91 k-points) to 54 s (bands at 169 k-points) on 16 vCPUs (AMD EPYC), summing to 2.3 min.", "BoltzTraP2, band interpolation and Boltzmann transport (10 atoms, 22 bands, 527 irreducible k-points): 9 s on 4 vCPUs (AMD EPYC).", "BoltzTraP2, band interpolation and search for valleys (10 atoms, 22 bands, 527 irreducible k-points): 6 s on 4 vCPUs (AMD EPYC).", "Together these used 38 vCPU-minutes."]}}